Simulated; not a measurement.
{"formula": "ScNb2Ga2", "space_group": "P4/mbm", "property": "Bader charges", "method": {"name": "r²SCAN, with Bader's analysis of the density", "program": "our DFT code", "known_error": "In our tests on over 100 crystals, our DFT code's and VASP's mean charges of an element differed by 0.01 e in the median, and by about 0.3 e at most, in perchlorates, where our DFT code's match a calculation with all the electrons."}, "notes": ["A Bader charge is not an oxidation state: in a salt it's usually smaller, and in an alloy it also counts how the atoms share the space.", "Our own script averages the atoms' charges, and gives any maximum of the density on a bond between two like atoms of a non-metal or metalloid to those atoms.", "Electrons between the atoms, as in an electride, count as an atom's unless the density has a maximum there."], "caution": "The crystal's structure or ground state is in some doubt; see the notes after the results.", "structure": {"cell": {"a": 7.09, "c": 3.506}, "sites": [["Sc", "2a", 0, 0, 0], ["Nb", "4h", 0.1717, 0.6717, 0.5], ["Ga", "4g", 0.3742, 0.8742, 0]], "relaxed_in": "r²SCAN", "starting_structure": "a calculated one from the Alexandria database"}, "values": {"mean_charges_e": {"Sc": 1.42, "Nb": 0.45, "Ga": -1.15}, "mean_basin_volumes_Å3": {"Sc": 11.6, "Nb": 19.2, "Ga": 19.1}}, "ground_state": {"method": "r²SCAN", "program": "our DFT code", "energy_above_hull_meV_per_atom": 113, "magnetic_order": "ferromagnetic"}, "notes_on_the_results": {"notes": ["The remaining notes are on the crystal's structure and ground state.", "DFT often gives a metal weak moments that the real one lacks, so this one's may not be real."]}, "run_times": {"this_property": ["Our DFT code, r²SCAN single point with Bader charges (10 atoms, 504 k-points, spin-polarised): 31 s on 16 vCPUs (Intel Xeon)."]}}